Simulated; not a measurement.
{"step": "H in the O vacancy + H on a nearby anion → the vacancy + H₂, in a cell of charge +2", "site": "a vacancy of O", "place": "0.9 Å into the amorphous InGaZn₄O₇ from interface 2, amorphous InGaZn₄O₇ over amorphous HfO₂", "stack": "amorphous HfO₂ on amorphous InGaZn₄O₇", "series": ["the reactions of one O vacancy (at O257, a vacancy of O) in a stack of amorphous HfO₂ on amorphous InGaZn₄O₇, by the reagent", "the step H in the O vacancy + H on a nearby anion → the vacancy + H₂, in a cell of charge +2, at the O vacancy of amorphous InGaZn₄O₇ in a stack of amorphous HfO₂ on amorphous InGaZn₄O₇, by its depth at interface 2, amorphous InGaZn₄O₇ over amorphous HfO₂"], "model": "The clean cell has 263 atoms and is 11.0 × 11.0 Å in the plane. It repeats 14 Å of amorphous InGaZn₄O₇ and 12 Å of amorphous HfO₂, with no vacuum. The periodic stack has 14 Å of amorphous InGaZn₄O₇ and 12 Å of amorphous HfO₂, with two abrupt interfaces and no hydrogen. Both glasses were melted and quenched together, with walls to keep their cations from mixing, on the learned potential NEP89, and then annealed on the learned potential PET-MAD, while a restraint kept the layers from polarising along the normal. This one was chosen from 10 that r²SCAN relaxed, by their energies, gaps, built-in fields and odd coordinations. r²SCAN aged it by keeping whichever of 560 local disturbances lowered it, and relaxed its atoms and its period at a fixed area. It is one model of many possible local structures.", "method": "Plane-wave PAW DFT in our DFT code, with waves that fade out about a cutoff of 510 eV and end at 561, the one k-point (¼, ¼, ¼) and 0.01 eV of Gaussian smearing. A model of springs sketched routes for this step, with its possible partners and the sides from which they meet. PET-MAD and another learned potential followed those, and proposed 7 routes. The meta-GGA r²SCAN took a single point at each one's top, and relaxed the ends of each, with all atoms free in a fixed lattice. It ran a climbing-image nudged elastic band of five inner images on 2 of them, and the one with about the lowest top is given, with a preference for the named bonds and for low ends. That path dipped under an end, so it was run again from the dip. The screened hybrid HSE06 then relaxed that route's ends and band again. The values in the double range-separated hybrid HISS are single points on HSE06's structures. A charge's periodic images are removed by this study's own solution of Komsa and Pasquarello's model for layered dielectrics. A band edge is the bulk's in the same functional, lined up by the potential in its layer. Every functional's start, top and end were solved with a search for lower electronic states. This is one step at one site of one model, and another mechanism can be lower. The energies have no vibrations, tunnelling or temperature.", "known_errors": "Against 10 measured activation energies of H₂'s reaction with dangling bonds and of the H's loss, with zero-point terms, HSE06 was 0.35 eV off on average (16% of their size). That missed our marks, but beat predicting no change between like cases. The others' mean misses were: HISS 0.36 eV (17%), r²SCAN 0.39 eV (18%). At the Si and Ge of a channel, its barriers counted from H₂ in the gas were on average 0.33 eV too low (21%), and its energies to free an H atom 0.48 eV too high (18%). Some of the measured barriers count from H₂ dissolved in the oxide, which could move that first error by 0.1 eV (6%) either way. Those are all in Si, SiGe, SiC or SiO₂, and no other material's, passivant's or step's energy was checked. In 162 cases drawn at random, a wider search from another seed found a top over 0.1 eV lower in r²SCAN for 11, by up to 1.05 eV (65% of its barrier). In 124 cases, VASP's r²SCAN barrier on the same structures differed by 0.01 eV on average (0.9%).", "notes": ["In HSE06 and r²SCAN the end's H₂ is stretched, so it is bound to the site and not free.", "In HSE06 and r²SCAN the program warned that an end may lie above its minimum, which would make the barrier from it too low.", "In HSE06 and r²SCAN the end lies under 0.03 eV below the top, and so is hardly a minimum.", "In HSE06 the path from the end has to climb at least 0.38 eV out of a well past the top, which is more than its barrier. So no rate is given that way.", "In HSE06 the path passes a well of at least 0.38 eV, so it is more than one step, and only one of its tops was climbed.", "In HSE06 the path dips at least 0.38 eV under its start on that side of the top, so the barrier from that dip is higher.", "In r²SCAN the path from the end has to climb at least 0.36 eV out of a well past the top, which is more than its barrier. So no rate is given that way.", "In r²SCAN the path passes a well of at least 0.36 eV, so it is more than one step, and only one of its tops was climbed.", "In r²SCAN the path dips at least 0.36 eV under its start on that side of the top, so the barrier from that dip is higher.", "The two paths differ in whether Zn41–O222 changes, so some of the functionals' spread may come from that.", "In HISS the top's final energy lies 0.02 eV under an end's, which stands for it."], "conventions": "The reaction energy is the end's less the start's. Each is this route's own local minimum, with the reactants or the products side by side, and their lowest form can lie well under it. Atoms keep their numbers in the clean stack, but for added ones and the site's own H, which follow those, and z runs across the layers. Each near atom is given in one periodic image, so a bond may cross the cell's edge. An IAO charge is an atom's charge in our DFT code's intrinsic atomic orbitals. This thin cell's gap is wider than the bulk's, so it can hold a carrier on atoms that it would leave in a thick layer.", "bonds_in_HSE06": {"broken": ["In18–H264", "Zn30–O126", "Zn41–O105", "Zn41–O121", "Zn45–H264", "Zn51–O226", "Hf179–O198", "O223–H265"], "formed": ["In18–O226", "H264–H265"]}, "barrier_eV": {"HSE06": 2.27, "HISS": 2.26, "r²SCAN": 2.17}, "reverse_barrier_eV": {"HSE06": 0.02, "HISS": 0.0, "r²SCAN": 0.03}, "reaction_energy_eV": {"HSE06": 2.26, "HISS": 2.26, "r²SCAN": 2.15}, "agreement_of_the_functionals": {"spread_of_the_barrier": "0.10 eV, or 4% of HSE06's barrier", "all_give_the_reaction_energy_one_sign": true}, "paths": {"HSE06": {"distance_along_it_angstrom": [0.0, 1.79, 3.37, 4.97, 6.52, 8.42, 9.52], "uncorrected_energy_eV": [0.0, -0.38, 0.14, 0.58, 0.99, 2.28, 2.26], "lengths_angstrom": {"In18–O226": [2.76, 2.62, 2.64, 2.72, 2.49, 2.19, 2.2], "In18–H264": [1.87, 1.8, 1.82, 1.89, 2.17, 2.65, 2.91], "Zn30–O126": [2.15, 2.14, 2.14, 2.17, 2.79, 2.96, 3.0], "Zn41–O105": [2.17, 2.25, 2.66, 2.5, 3.29, 3.46, 3.76], "Zn41–O121": [2.03, 2.0, 2.07, 2.1, 2.97, 3.23, 3.6], "Zn41–H264": [4.41, 4.73, 4.42, 4.18, 3.23, 3.19, 3.4], "Zn45–H264": [1.66, 1.72, 1.74, 1.68, 1.67, 2.02, 2.05], "Zn51–O226": [2.1, 2.15, 2.13, 2.1, 2.31, 2.66, 2.61], "Hf179–O198": [2.49, 2.3, 2.33, 2.53, 2.75, 2.95, 3.09], "Hf183–H264": [3.38, 3.99, 3.94, 3.45, 3.44, 2.96, 2.77], "O223–H265": [0.97, 0.97, 2.39, 2.5, 2.87, 3.18, 3.56], "H264–H265": [2.64, 2.68, 1.84, 1.95, 1.67, 0.77, 0.78]}}, "r²SCAN": {"distance_along_it_angstrom": [0.0, 1.73, 3.24, 4.79, 6.53, 8.27, 9.38], "uncorrected_energy_eV": [0.0, -0.36, 0.18, 0.59, 1.08, 2.17, 2.14], "lengths_angstrom": {"In18–O226": [2.77, 2.64, 2.65, 2.71, 2.41, 2.2, 2.21], "In18–H264": [1.88, 1.81, 1.82, 1.9, 2.3, 2.66, 2.91], "Zn30–O126": [2.14, 2.14, 2.13, 2.15, 2.82, 2.92, 2.92], "Zn41–O105": [2.17, 2.24, 2.61, 2.47, 3.35, 3.48, 3.77], "Zn41–O121": [2.02, 1.99, 2.05, 2.09, 2.99, 3.23, 3.62], "Zn41–O222": [4.13, 4.13, 3.9, 3.93, 3.1, 2.76, 2.28], "Zn41–H264": [4.4, 4.7, 4.43, 4.21, 3.13, 3.11, 3.34], "Zn45–H264": [1.64, 1.69, 1.71, 1.65, 1.64, 2.0, 2.05], "Zn51–O226": [2.1, 2.15, 2.12, 2.1, 2.42, 2.7, 2.69], "Hf179–O198": [2.51, 2.32, 2.34, 2.54, 2.75, 2.91, 3.05], "Hf183–H264": [3.34, 3.92, 3.89, 3.45, 3.4, 2.97, 2.77], "O223–H265": [0.97, 0.98, 2.23, 2.47, 2.87, 3.14, 3.51], "H264–H265": [2.64, 2.64, 1.94, 1.96, 1.61, 0.77, 0.78]}}}, "hydrogen's_vibrations_in_r²SCAN": {"moving_atoms_with_all_others_held": ["H264", "H265"], "harmonic_modes_per_cm": {"start": [511, 764, 897, 925, 1625, 3485], "top": ["114i", 365, 527, 677, 878, 3905], "end": [221, 321, 525, 661, 892, 3811]}, "zero_point_energy_to_add_eV": {"barrier": {"H": -0.115, "D": -0.081}, "reverse_barrier": {"H": -0.005, "D": -0.003}, "reaction_energy": {"H": -0.11, "D": -0.078}}}, "electrons_in_HSE06": {"gap of amorphous InGaZn₄O₇, eV": 2.47, "start": {"iao_charges": {"H264": -0.35, "H265": 0.38, "Zn45": 1.49, "Zn41": 1.52, "In18": 0.97, "Hf183": 1.49, "O223": -0.98}}, "top": {"iao_charges": {"H264": 0.01, "H265": 0.01, "Zn45": 1.51, "Zn41": 1.48, "In18": 1.06, "Hf183": 1.45, "O223": -1.24}, "localised orbitals over the valence edge of amorphous InGaZn₄O₇": [{"eV": 5.35, "spin": "both", "filling": 0.0, "largest_shares": {"H264": 0.05, "Hf183": 0.04, "H265": 0.04, "In18": 0.03}}]}, "end": {"iao_charges": {"H264": 0.1, "H265": -0.09, "Zn45": 1.5, "Zn41": 1.49, "In18": 1.06, "Hf183": 1.45, "O223": -1.25}}}, "ends_in_HSE06": {"start": [{"atom": "H264", "bonds_angstrom": {"Zn45": 1.66, "In18": 1.871}, "bond_angles_degrees": [131.3]}, {"atom": "H265", "bonds_angstrom": {"O223": 0.969}}, {"atom": "Zn45", "bonds_angstrom": {"H264": 1.66, "O242": 1.993, "O198": 1.995, "O249": 2.05}, "bond_angles_degrees": [85.6, 86.7, 105.9, 119.4, 120.2, 136.2]}, {"atom": "Zn41", "bonds_angstrom": {"O244": 1.943, "O121": 2.025, "O223": 2.122, "O105": 2.174, "O73": 2.175}}, {"atom": "In18", "bonds_angstrom": {"H264": 1.871, "O126": 2.069, "O197": 2.086, "O263": 2.143, "O252": 2.236}}, {"atom": "Hf183", "bonds_angstrom": {"O108": 1.98, "O120": 1.985, "O186": 2.025, "O133": 2.051, "O244": 2.061}}, {"atom": "O223", "bonds_angstrom": {"H265": 0.969, "Zn58": 2.105, "Zn41": 2.122, "In13": 2.23}, "bond_angles_degrees": [80.5, 103.3, 105.7, 107.1, 111.3, 138.9]}], "end": [{"atom": "H264", "bonds_angstrom": {"H265": 0.777}}, {"atom": "H265", "bonds_angstrom": {"H264": 0.777}}, {"atom": "Zn45", "bonds_angstrom": {"O198": 1.867, "O249": 1.937, "O242": 1.979}, "bond_angles_degrees": [91.3, 103.2, 131.0]}, {"atom": "Zn41", "bonds_angstrom": {"O223": 1.898, "O244": 1.9, "O73": 2.009}, "bond_angles_degrees": [97.8, 113.1, 125.8]}, {"atom": "In18", "bonds_angstrom": {"O126": 1.98, "O197": 2.094, "O263": 2.098, "O252": 2.186, "O226": 2.204}}, {"atom": "Hf183", "bonds_angstrom": {"O120": 1.978, "O186": 1.989, "O108": 1.991, "O133": 2.031, "O244": 2.098}}, {"atom": "O223", "bonds_angstrom": {"Zn41": 1.898, "Zn58": 2.006, "In13": 2.162}, "bond_angles_degrees": [93.7, 105.6, 130.0]}]}, "near_atoms_in_HSE06_angstrom": {"start": {"H265": [-0.73, -1.97, 1.13], "H264": [-0.12, 0.29, -0.11], "Zn45": [1.27, 1.13, -0.44], "O222": [0.25, -0.58, 2.47], "In18": [-1.88, 0.86, 0.18], "Zn41": [0.39, -4.07, 0.3], "O244": [1.08, -2.88, -1.07], "O198": [3.04, 0.21, -0.41], "O197": [-2.93, -0.79, -0.55], "O249": [1.06, 2.94, 0.51], "O223": [-1.18, -2.81, 0.97], "O108": [0.82, -0.12, -3.02], "Hf183": [0.13, -1.93, -2.64], "O263": [-2.48, 1.6, -1.73], "Zn60": [-1.65, -0.76, 3.34], "O242": [2.0, 2.16, -1.98], "O252": [-2.82, 0.2, 2.1], "Zn58": [-2.57, -2.66, -0.6], "O126": [-2.03, 2.83, 0.8], "O120": [-1.6, -2.83, -2.26], "Ga5": [1.46, -1.81, 3.11], "O73": [1.25, -3.45, 2.2], "Hf179": [2.97, 0.55, -2.88], "Zn51": [-4.3, -0.63, 0.98], "Hf148": [-4.17, 0.38, -2.07], "Zn38": [4.49, 1.32, 0.47], "In17": [2.61, 3.86, -0.72], "O226": [-4.61, 1.19, -0.03], "O133": [-0.81, -1.71, -4.45], "In13": [-0.85, -4.02, 2.82], "O186": [1.29, -3.2, -3.71], "O208": [-1.62, -2.52, 4.15], "Hf155": [2.4, -4.16, -1.91], "Zn55": [2.77, -4.62, 1.73], "O121": [-0.78, 5.5, 1.11], "Zn30": [-3.96, 3.04, -0.12], "O105": [2.24, -5.17, -0.04]}, "top, those over 0.1 Å from the start": {"H265": [0.0, 0.0, 0.0], "H264": [-0.14, 0.26, -0.71], "Zn45": [1.61, 1.2, -0.32], "O222": [0.41, -0.51, 2.36], "In18": [-2.44, 1.14, 0.26], "Zn41": [0.35, -2.62, 0.56], "O244": [1.18, -2.67, -1.1], "O198": [3.11, 0.09, -0.13], "O197": [-3.0, -0.73, -0.5], "O223": [-1.39, -2.59, 1.2], "Zn60": [-1.51, -0.93, 3.06], "Zn58": [-2.48, -2.65, -0.49], "O126": [-2.03, 2.91, 1.07], "O120": [-1.62, -2.71, -2.24], "Ga5": [1.54, -1.76, 3.17], "O73": [1.29, -3.31, 2.14], "Hf179": [2.98, 0.55, -3.05], "Zn51": [-4.12, -0.96, 1.16], "Zn38": [4.55, 1.18, 0.65], "In17": [2.77, 3.81, -0.76], "O226": [-4.6, 1.35, -0.06], "In13": [-0.9, -4.07, 2.7], "Zn55": [2.65, -4.64, 1.65], "O121": [-0.83, 5.43, 1.18], "Zn30": [-4.72, 3.25, -0.12], "O105": [2.48, -5.27, -0.13]}, "end, those over 0.1 Å from the start": {"H265": [-0.09, 0.27, -0.54], "H264": [-0.02, 0.49, -1.28], "Zn45": [1.64, 1.22, -0.31], "O222": [0.47, -0.59, 2.29], "In18": [-2.41, 1.13, 0.24], "Zn41": [0.42, -2.24, 0.69], "O244": [1.13, -2.59, -1.04], "O198": [3.1, 0.09, -0.03], "O223": [-1.38, -2.54, 1.23], "O108": [0.8, -0.07, -3.11], "Zn60": [-1.51, -1.0, 2.99], "Zn58": [-2.44, -2.67, -0.47], "O126": [-1.99, 2.88, 1.07], "O120": [-1.64, -2.74, -2.24], "Ga5": [1.6, -1.8, 3.21], "O73": [1.32, -3.3, 2.14], "Hf179": [2.98, 0.57, -3.08], "Zn51": [-4.11, -0.95, 1.12], "Zn38": [4.56, 1.18, 0.68], "In17": [2.81, 3.82, -0.78], "O226": [-4.59, 1.33, -0.05], "In13": [-0.84, -4.07, 2.65], "Hf155": [2.31, -4.11, -1.78], "Zn55": [2.66, -4.63, 1.64], "O121": [-0.83, 5.41, 1.16], "Zn30": [-4.72, 3.23, -0.13], "O105": [2.49, -5.27, -0.13]}}, "other_routes_in_r²SCAN": ["Its start relaxed to quite another structure.", "Its top lies 1.11 eV under the given one's, and in it O108–H264 also forms and H264–H265 doesn't change as named.", "Its start relaxed to quite another structure.", "Its end relaxed to quite another structure.", "Its start relaxed to quite another structure."], "run_times": ["r²SCAN relaxation in our DFT code (263 atoms): 108 s on 16 vCPUs (AMD EPYC).", "r²SCAN single point with a search for lower states in our DFT code, 4 runs (263 to 264 atoms): 173 to 283 s each on 32 vCPUs (AMD EPYC, Intel Xeon).", "sketches of the reaction's routes from a model of springs: 5 s on 2 vCPUs (AMD EPYC).", "searches for saddles and their ends with a learned potential, and not DFT (264 atoms): 50 s on one shared H100.", "r²SCAN single point in our DFT code, 7 runs (264 atoms): 67 to 146 s each on 16 vCPUs (AMD EPYC, Intel Xeon).", "r²SCAN relaxation of a reaction's end in our DFT code, 17 runs (264 atoms): 117 to 1,358 s each on 16 vCPUs (AMD EPYC, Intel Xeon).", "search of the reaction's routes with the learned potential PET-MAD (264 atoms): 1,267 s on 16 vCPUs (AMD EPYC).", "r²SCAN elastic band in our DFT code, 3 runs (264 atoms): 1,033 to 1,978 s each on 32 vCPUs (AMD EPYC).", "HSE06 relaxation in our DFT code (263 atoms): 42 s on one H200.", "HSE06 single point with a search for lower states in our DFT code (263 atoms): 1,211 s on 32 vCPUs (AMD EPYC).", "HSE06 relaxation of a reaction's end in our DFT code, 2 runs (264 atoms): 29 to 33 s each on one H200.", "HSE06 elastic band in our DFT code (264 atoms): 252 s on one H200.", "HSE06 single point with a search for lower states in our DFT code, 3 runs (264 atoms): 59 to 60 s each on one H200.", "HISS single point with a search for lower states in our DFT code, 3 runs (264 atoms): 77 to 84 s each on one H200.", "HISS single point with a search for lower states in our DFT code (263 atoms): 1,617 s on 32 vCPUs (AMD EPYC).", "r²SCAN displacements of hydrogen in our DFT code, 3 runs (264 atoms): 549 to 810 s each on 16 vCPUs (AMD EPYC, Intel Xeon)."]}